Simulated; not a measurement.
{"material": "amorphous Al₄₄Ta₃₉Hf₁₇ oxide", "nominal_atomic_percent": {"Al": 14.79, "Hf": 5.71, "O": 66.39, "Ta": 13.11}, "how_its_cells_were_made": "The learned potential PET-MAD-S 1.6 cooled 6 melts of about 101 atoms (starting temperature 3800 to 4500 K) at 83 to 98 K/ps, with its pressure corrected to DFT's, to 45% of their starting temperature, and then to 300 K in a few ps. VASP, in r²SCAN+rVV10 without spin, then relaxed each glass's atoms and volume at 0 K. Springs kept the hot anions from pairing. So fast a quench leaves more disorder than a real glass has, and the composition may really crystallise or unmix.", "cell": "Number 5 of 6. One cell's values scatter about the glass's.", "atoms_in_the_cell": {"Al": 14, "Hf": 6, "O": 68, "Ta": 14}, "structure": {"method": "A learned potential's quench, last relaxed in r²SCAN+rVV10 by our DFT code.", "cubic_cell_side_angstrom": 10.743, "positions_angstrom": {"Al": [[1.54, 3.56, 0.18], [0.33, 6.1, 2.23], [0.46, 2.8, 8.14], [3.38, 10.43, 3.89], [1.04, 8.39, 7.2], [8.73, 7.31, 3.66], [6.52, 1.84, 9.3], [8.62, 1.44, 3.07], [2.66, 4.8, 8.19], [7.14, 2.83, 5.62], [6.02, 0.46, 7.18], [1.07, 0.66, 10.53], [4.76, 5.26, 5.42], [7.91, 10.36, 5.1]], "Hf": [[4.92, 5.27, 10.14], [6.62, 4.06, 3.02], [7.6, 6.1, 1.2], [3.6, 1.8, 8.73], [2.06, 6.96, 10.3], [9.2, 10.41, 8.3]], "O": [[9.55, 5.72, 7.77], [5.15, 1.52, 10.34], [3.52, 8.46, 10.66], [7.26, 5.97, 3.25], [7.47, 7.4, 8.15], [4.06, 5.83, 3.88], [1.53, 7.32, 1.74], [5.71, 6.55, 6.07], [1.09, 4.28, 7.32], [1.19, 6.88, 6.37], [5.6, 2.15, 7.82], [10.18, 3.96, 5.15], [4.05, 8.35, 7.31], [3.05, 2.88, 0.9], [0.42, 2.14, 0.61], [4.39, 0.06, 7.89], [8.34, 4.08, 1.58], [9.24, 10.17, 6.3], [2.45, 1.95, 7.1], [5.6, 8.98, 9.11], [3.55, 4.39, 6.38], [6.44, 4.84, 8.88], [3.46, 0.28, 2.21], [0.7, 5.62, 3.91], [3.89, 3.79, 9.11], [8.02, 3.55, 6.97], [3.81, 1.2, 4.85], [1.22, 9.94, 6.47], [5.19, 7.81, 2.3], [9.91, 3.39, 9.34], [7.85, 2.79, 3.97], [2.81, 8.61, 3.37], [0.03, 7.21, 10.2], [7.26, 0.25, 3.35], [9.26, 6.65, 5.22], [1.66, 2.41, 9.4], [6.56, 9.57, 6.44], [5.0, 9.73, 4.1], [2.49, 3.54, 3.75], [7.71, 2.89, 9.98], [10.26, 8.49, 3.38], [1.9, 8.4, 8.72], [10.06, 2.54, 2.73], [5.96, 4.79, 1.14], [10.39, 1.5, 7.17], [8.58, 5.75, 10.14], [1.05, 2.11, 4.98], [8.49, 8.99, 9.85], [8.49, 1.28, 1.23], [3.51, 5.99, 0.89], [1.48, 10.54, 3.99], [9.42, 6.5, 2.16], [0.71, 4.47, 1.63], [6.0, 10.14, 1.05], [5.44, 2.46, 2.51], [7.04, 1.1, 5.85], [10.48, 0.3, 9.5], [10.14, 8.49, 7.88], [1.65, 5.0, 9.86], [7.66, 8.68, 4.19], [7.59, 8.21, 1.58], [5.83, 3.91, 4.98], [7.32, 0.42, 8.61], [2.71, 0.19, 9.82], [6.19, 6.99, 10.61], [9.51, 0.44, 4.23], [3.56, 6.26, 8.9], [0.85, 10.18, 1.11]], "Ta": [[8.22, 4.35, 8.63], [6.35, 9.38, 2.91], [1.02, 9.21, 2.66], [10.56, 5.64, 6.0], [0.56, 3.63, 3.63], [4.33, 1.64, 1.34], [9.29, 7.26, 9.07], [6.74, 8.83, 10.64], [9.31, 2.77, 0.61], [3.59, 9.31, 8.99], [5.92, 7.98, 7.21], [2.92, 2.68, 5.43], [3.6, 6.99, 2.54], [0.14, 0.45, 5.6]]}}, "density": {"method": "The volume that VASP's r²SCAN+rVV10 gave after the learned potential's quench.", "known_error": "It was 4% from the measured density (root mean square) in 45 oxide glasses and dense films.", "g_per_cm3": 6.79}, "thermal_conductivity": {"method": "Calculated by the harmonic theory of Allen and Feldman, in r²SCAN+rVV10 without spin, by our plane-wave PAW DFT code. That relaxed the cell's atoms again at its volume, to 0.003 eV/Å, and found its force constants by perturbation theory, at 500 eV and Γ. They were interpolated to 4×4×4 wavevectors, with the long-ranged forces of the Born charges. A mode's diffusivity sums its couplings to the others by the heat flux, and we gave that sum's delta function a Gaussian's standard deviation of 1.2 meV, which is four spacings of the lower half of the modes. The modes have Bose–Einstein statistics, and the structure is frozen at every temperature. Anharmonicity, the long free paths of sound waves, any electrons' heat and a film's interfaces are left out.", "known_error": "It usually reads low, and it failed its check on films. For about 55 bulk oxide glasses at room temperature, it gave a median 0.8 of the measured value, and 0.65 to 1.1 for eight in ten. About a quarter of those were measured as diffusivities, which we multiplied by our own heat capacities. For 19 oxide and nitride films the median was 0.8 too, but that range was 0.5 to 1.6, and it predicted the changes between one laboratory's films no better than assuming none. In–Zn and In–Ga–Zn oxides read 0.45 to 0.75, and no oxide of Hf or Zr could be checked. Other temperatures are nearly unchecked, and the cold values can be much lower still, as Si₃N₄'s was at 100 K.", "at_300_k_w_per_m_k": 0.797, "along_x_y_and_z_at_300_k_w_per_m_k": [0.768, 0.836, 0.788], "by_temperature_w_per_m_k": {"100 K": 0.366, "150 K": 0.521, "200 K": 0.641, "250 K": 0.73, "300 K": 0.797, "400 K": 0.885, "500 K": 0.936, "600 K": 0.968}}, "dielectric_response": {"method": "Perturbation theory in r²SCAN+rVV10 by our DFT code, on a shifted 2×2×2 mesh, with the ions' part from the harmonic modes at Γ. One soft mode can dominate that part in a cell.", "known_error": "These weren't themselves checked against measurements. In 356 oxide cells both constants were a median 2% above those of a method in VASP, whose static constant erred by about 25% against measured oxides. That one was 1.6 to 1.8 times too high for five of nine films with much La or Zr, and only 0.4 to 0.6 of the four highest measured constants, those of Nb₂O₅, SrTa₂O₆, LaLuO₃ and a bismuth borate.", "electronic_dielectric_constant": 3.8, "static_dielectric_constant": 14.2, "mean_born_charges_e": {"Al": 3.23, "Hf": 4.89, "O": -2.19, "Ta": 5.29}}, "run_times": ["r²SCAN+rVV10 relaxation, perturbation theory with a field and Allen–Feldman sums in our DFT code (102 atoms): 560 s on 16 vCPUs (AMD EPYC)."]}